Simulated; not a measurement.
{"formula": "TaRh6In5", "space_group": "Cmmm", "property": "orbital make-up of the electronic states", "method": {"name": "r²SCAN, with Löwdin's projections of the states", "program": "our DFT code", "known_error": "In our tests on 61 crystals, our DFT code and VASP agreed within 0.05 eV on a centre and 1 point on a share nine times in ten, but another choice of orbitals often changes a share by 10 to 60% of itself, and typically moves a centre by 0.1 eV, or by 0.3 for an early metal's d and 0.7 for a metal's p."}, "notes": ["Our DFT code projects the states on free atoms' orbitals, made orthogonal by Löwdin's method, and our own script averages over energy, so counts and shares are approximate.", "A shell's centre is the mean energy of the middle 80% of its filled states, over all its element's atoms, and its marks are the means around their 10% and 90% points. Its count includes its share of the bonds, so a formally empty shell has one too.", "Energies are from the Fermi level, and states are counted down to −12 eV, or −17 for Ta 5d, In 5s and In 5p. A shell may have gaps between its marks, so its centre is a mean and needn't be a level. Weight in a distant band can pull a mark far out, and the centre too.", "Densities of states are of both spins, and are converged to about 5%, except beside narrow peaks and in dips. Those at the Fermi level are averaged over about 0.1 eV, so beside a steep edge they take in its tail.", "The rest of the states lies in shells that aren't named, such as most elements' outer s, or in no orbital, as between the atoms. Most metals' empty p shells aren't projected on, so their neighbours' counts and shares take in part of that weight.", "These states are calculated without spin–orbit coupling, which would split In 5p and Ta 5d."], "values": {"filled_shells": {"Ta 5d": {"electrons_per_atom": 3.6, "centre_eV": -3.66, "lower_mark_eV": -5.8, "upper_mark_eV": -1.3}, "Rh 4d": {"electrons_per_atom": 8.4, "centre_eV": -2.78, "lower_mark_eV": -4.7, "upper_mark_eV": -1.3}, "In 5s": {"electrons_per_atom": 1.0, "centre_eV": -7.1, "lower_mark_eV": -9.3, "upper_mark_eV": -3.8}, "In 5p": {"electrons_per_atom": 2.1, "centre_eV": -4.19, "lower_mark_eV": -7.8, "upper_mark_eV": -1.3}}, "states_at_the_fermi_level_per_eV_per_atom": 0.35, "mean_states_per_eV_per_atom_in_ranges_from_the_fermi_level": {"−1.5 to 0 eV": 0.45, "−0.3 to 0 eV": 0.33, "0 to 0.3 eV": 0.39, "0 to 1.5 eV": 0.5}, "shares_at_the_fermi_level_percent": {"Rh 4d": 56, "In 5p": 23, "Ta 5d": 11, "In 5s": 3, "the rest": 7}, "states_at_the_fermi_level_per_eV_per_atom_of_its_element": {"Ta 5d": 0.46, "Rh 4d": 0.39, "In 5s": 0.023, "In 5p": 0.19}}, "structure": {"cell": {"a": 4.355, "b": 13.026, "c": 6.934}, "sites": [["Ta", "2a", 0, 0, 0], ["Rh", "4l", 0, 0.5, 0.2335], ["Rh", "8n", 0, 0.1625, 0.244], ["In", "2d", 0, 0, 0.5], ["In", "4i", 0, 0.3319, 0], ["In", "4j", 0, 0.3352, 0.5]], "relaxed_in": "r²SCAN", "starting_structure": "a calculated one from the Alexandria database"}, "ground_state": {"method": "r²SCAN", "program": "our DFT code", "energy_above_hull_meV_per_atom": 3, "magnetic_order": "none"}, "notes_on_the_results": {"notes": ["Within 1.5 eV of the Fermi level the density of states, per eV and atom and averaged over about 0.1 eV, is highest (1.08) at the lower end of that range. Within 1.5 eV of the Fermi level it is lowest (0.29) at −0.35 eV."]}, "run_times": {"this_property": ["Our DFT code, r²SCAN single point with density of states (12 atoms, 405 k-points, 2,560-point k-mesh for the density of states): 62 s on 16 vCPUs (AMD EPYC)."]}}